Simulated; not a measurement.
{"formula": "Zr2Ir3Si", "space_group": "R-3m", "property": "optical response and colour of a metal", "method": {"name": "r²SCAN", "program": "dft", "known_error": "In our tests on 21 metals, its reflectance near 633 nm missed the measured one by 4 percentage points in the median, but by 19 to 28 in copper, TiN and AuAl₂, and in an earlier test by 38 in VN."}, "notes": ["The spectrum is that of independent particles, without local fields or spin–orbit coupling. The free electrons' damping isn't calculated, but taken as 0.1 eV. The transitions between bands are smeared by 0.1 eV, and their lifetimes, which would smooth peaks and dips, are left out.", "A reflectance is a flat surface's at normal incidence, and the colour is that of its mirror reflection in daylight. They and ε are means over polarisations. The film is free-standing and has that mean ε, and the sunlight is AM1.5G. The sphere is far smaller than the wavelength, and a value for a range is a mean over photon energy.", "The lowest plasmon is taken as the first energy at which ε₁ rises through zero with an ε₂ under 2, or under 5 if that zero is sharp. The strongest peak of energy loss can lie far higher. Over 8 eV ε₁ often grazes zero, so the plasmon can be many eV wide, and another zero could have counted. Its energy hasn't been tested against measurement."], "values": {"unscreened_plasma_energy_of_free_electrons_eV": 4.5, "least_unscreened_plasma_energy_over_polarisations_eV": 3.83, "polarisation_of_plasmon_and_onset": "along c", "lowest_plasmon_eV": 20.4, "interband_onset_eV": null, "reflectance_percent": {"450 nm": 49, "550 nm": 54, "633 nm": 54, "650 nm": 54}, "permittivity_at_633_nm": {"ε1": 1.4, "ε2": 22}, "interband_ε2": {"0.5 eV": 58, "0.75 eV": 48, "1 eV": 40, "1.25 eV": 33, "1.5 eV": 30, "2 eV": 22, "3 eV": 16, "5 eV": 10}, "colour_CIELAB": {"L*": 78, "a*": -1, "b*": 5, "C*": 5}, "sunlight_absorbed_by_an_opaque_piece_percent": 41, "daylight_through_a_10_nm_film_percent": 21, "width_of_hyperbolic_range_eV": 0.0, "absorption_of_a_small_sphere_in_water_um2_per_um3": {"400 to 700 nm": 14, "700 to 1350 nm": 4.4}, "mean_interband_ε2_from_800_to_2500_nm": 41}, "structure": {"cell": {"a": 5.355, "c": 11.71}, "sites": [["Zr", "6c", 0, 0, 0.3737], ["Ir", "9d", 0.5, 0, 0.5], ["Si", "3a", 0, 0, 0]], "relaxed_in": "r²SCAN", "starting_structure": "a calculated one from the Alexandria database"}, "ground_state": {"method": "r²SCAN", "program": "dft", "energy_above_hull_meV_per_atom": 46, "magnetic_order": "none"}, "notes_on_the_results": {"notes": ["The free electrons' plasma energy is 4.50 eV (3.8 across c and 5.6 along c). The plasmon is given for light polarised along c, where the crystal conducts best. That polarisation's ε₁ first rises through zero at 1.95 eV, but with an ε₂ of 17 that is too damped to count as a plasmon. The lowest zero that is sharp, or has little loss, is the plasmon at 20.40 eV.", "For light polarised along c, the ε₂ of the transitions between bands is already over 1 at 0.3 eV, the lowest energy that is looked at, so no onset is given. A clear window, in which it stays under 1 just above the plasmon, is looked for only where the plasmon lies under 5 eV.", "At 633 nm, depending on the polarisation, it reflects 56% across c and 51% along c, a contrast of 5 points.", "The absorption of a small sphere of it in water has no strong, clear peak between 0.5 and 5 eV, but rises to 53 μm² per μm³ by 5 eV. The sphere's plasmon needs ε₁ near −3.5 and a small ε₂.", "From 5.93 eV to 7.32 eV, ε₁ is negative for one polarisation and positive for another, and that is the widest of several such stretches. But to count as hyperbolic it has to be larger in size than ε₂ in both, and no such range is 0.05 eV wide. Within that stretch it comes nearest at 6.64 eV, where ε is 0.88 + 7.2i across c and −2.8 + 8.5i along c."]}, "run_times": {"this_property": ["r²SCAN single point with independent-particle optics (6 atoms, 676 k-points, 338-point k-mesh for the optics, 96 bands, k·p interpolation between the k-points): 59 s on 4 vCPUs (AMD EPYC)."]}}